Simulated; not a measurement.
{"formula": "Hf2ZrFe3", "space_group": "P4/mmm", "property": "plasma frequency and Fermi velocity", "method": {"name": "r²SCAN", "program": "The DFT code and BoltzTraP2 26.3.1", "known_error": "In our tests on 28 metals, its plasma frequencies missed the measured ones by 13% in the median and were mostly too high, most of all in the magnets Fe and FeSn, at 1.7 and 2.6 times the measured."}, "notes": ["BoltzTraP2 interpolated the bands from 1848 irreducible k-points. The sums over the Fermi surface are at 300 K, without spin–orbit coupling. The plasma frequency is Drude's, unscreened. All electrons are taken to have one mean free path λ, which isn't calculated. Correlations that make electrons heavier are left out.", "These are the figures of the magnetic order that is given, and can change much with that order.", "The remaining notes are on the crystal's structure and ground state.", "r²SCAN puts the magnetic metals Cr, Fe and Co too low in energy beside many of their compounds, so one that has been made can seem unstable, most of all where that element is among its competing phases.", "r²SCAN can give a metal moments that are too large, or that the real one lacks, and can choose the wrong order."], "structure": {"cell": {"a": 3.163, "c": 9.374}, "sites": [["Hf", "2g", 0, 0, 0.3344], ["Zr", "1a", 0, 0, 0], ["Fe", "1d", 0.5, 0.5, 0.5], ["Fe", "2h", 0.5, 0.5, 0.1687]], "relaxed_in": "r²SCAN", "starting_structure": "a calculated one from the Alexandria database"}, "values": {"plasma_frequency_eV": 3.59, "rms_fermi_velocity_1e5_m_per_s": 4.87, "resistivity_times_mean_free_path_1e-16_ohm_m2": 19.4, "lowest_plasma_frequency_eV": 2.72, "highest_plasma_frequency_eV": 3.95, "resistivity_times_mean_free_path_along_best_axis_1e-16_ohm_m2": 16.0, "resistivity_times_mean_free_path_along_worst_axis_1e-16_ohm_m2": 33.8}, "ground_state": {"method": "r²SCAN", "program": "dft", "energy_above_hull_meV_per_atom": 106, "magnetic_order": "antiferromagnetic"}, "notes_on_the_results": {"notes": ["The plasma frequency is 3.95 eV in the ab plane and 2.72 along c, with a root mean square of 3.59. On their own k-mesh, these sums have 0.32 states per eV and atom at the Fermi level.", "The resistivity times λ is 16.0 × 10⁻¹⁶ Ω m² in the ab plane and 33.8 along c, with a harmonic mean of 19.4."]}, "run_times": {"this_property": ["r²SCAN single point with band energies, 13 runs (12 atoms, 512 k-points, spin-polarised): from 40 s (bands at 63 k-points) to 93 s (bands at 320 k-points) on 16 vCPUs (AMD EPYC), summing to 14 min.", "BoltzTraP2, band interpolation and Boltzmann transport, 5 runs (12 atoms, 26 bands): from 6 s (63 irreducible k-points) to 33 s (1,848 irreducible k-points) on 4 vCPUs (AMD EPYC), summing to 68 s.", "Together these used 3.9 vCPU-hours."]}}